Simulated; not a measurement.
{"formula": "C10H13BrO4S", "space_group": "P-1", "property": "orbital make-up of the electronic states", "method": {"name": "r²SCAN+rVV10, with Löwdin's projections of the states", "program": "our DFT code", "known_error": "In our tests on 61 crystals, our DFT code and VASP agreed within 0.05 eV on a centre and 1 point on a share nine times in ten, but another choice of orbitals often changes a share by 10 to 60% of itself, and typically moves a centre by 0.1 eV, or by 0.3 for an early metal's d and 0.7 for a metal's p."}, "notes": ["Our DFT code projects the states on free atoms' orbitals, made orthogonal by Löwdin's method, and our own script averages over energy, so counts and shares are approximate.", "A shell's centre is the mean energy of the middle 80% of its filled states, over all its element's atoms, and its marks are the means around their 10% and 90% points. Its count includes its share of the bonds, so a formally empty shell has one too.", "What a shell has below the lowest energy that is counted, as in the 2s bands of N, O and F, is left out, so its count can be short.", "Energies are from the valence-band top, and states are counted down to −12 eV. A shell may have gaps between its marks, so its centre is a mean and needn't be a level. Weight in a distant band can pull a mark far out, and the centre too.", "The shares of the highest filled and the lowest empty state are means over any states that are degenerate with them. Those within 0.3 eV can differ, since a flatter band nearby can outweigh that state.", "The rest of the states lies in shells that aren't named, such as most elements' outer s, or in no orbital, as between the atoms.", "These states are calculated without spin–orbit coupling, which would split Br 4p.", "The remaining notes are on the crystal's structure and ground state.", "In a crystal of molecules, the gap in r²SCAN+rVV10 was typically 35 to 45% narrower than by G₀W₀ in our tests."], "structure": {"cell": {"a": 5.985, "b": 9.065, "c": 10.554, "alpha": 88.83, "beta": 85.99, "gamma": 77.58}, "sites": [["C", "2i", 0.0289, 0.2569, 0.4016], ["C", "2i", 0.0457, 0.6648, 0.8235], ["C", "2i", 0.072, 0.7618, 0.4645], ["C", "2i", 0.1512, 0.6823, 0.6906], ["C", "2i", 0.1862, 0.7446, 0.0096], ["C", "2i", 0.2734, 0.8336, 0.4636], ["C", "2i", 0.2798, 0.665, 0.1271], ["C", "2i", 0.3283, 0.8565, 0.9603], ["C", "2i", 0.3392, 0.7741, 0.692], ["C", "2i", 0.3916, 0.8401, 0.5653], ["H", "2i", 0.0591, 0.1721, 0.5934], ["H", "2i", 0.0053, 0.7987, 0.0251], ["H", "2i", 0.1191, 0.1467, 0.364], ["H", "2i", 0.1248, 0.6515, 0.4177], ["H", "2i", 0.1523, 0.3298, 0.4003], ["H", "2i", 0.1696, 0.5917, 0.1661], ["H", "2i", 0.2898, 0.7489, 0.1977], ["H", "2i", 0.2979, 0.9551, 0.0222], ["H", "2i", 0.3308, 0.8798, 0.3744], ["H", "2i", 0.4517, 0.5973, 0.1052], ["H", "2i", 0.4946, 0.7065, 0.73], ["H", "2i", 0.4622, 0.107, 0.4415], ["H", "2i", 0.5109, 0.8041, 0.9526], ["O", "2i", 0.0129, 0.9881, 0.8076], ["O", "2i", 0.1571, 0.3185, 0.1499], ["O", "2i", 0.2076, 0.6334, 0.9086], ["O", "2i", 0.4074, 0.037, 0.7747], ["S", "2i", 0.2595, 0.933, 0.8065], ["Br", "2i", 0.3047, 0.4707, 0.6419]], "relaxed_in": "r²SCAN+rVV10", "starting_structure": "a measured one from the Crystallography Open Database"}, "values": {"filled_shells": {"C 2p": {"electrons_per_atom": 2.8, "centre_eV": -4.58, "lower_mark_eV": -8.8, "upper_mark_eV": -1.3}, "H 1s": {"electrons_per_atom": 0.7, "centre_eV": -4.74, "lower_mark_eV": -9.4, "upper_mark_eV": -2.0}, "O 2p": {"electrons_per_atom": 4.6, "centre_eV": -3.32, "lower_mark_eV": -7.3, "upper_mark_eV": -1.0}, "S 3p": {"electrons_per_atom": 1.7, "centre_eV": -6.36, "lower_mark_eV": -9.3, "upper_mark_eV": -3.6}, "Br 4p": {"electrons_per_atom": 5.1, "centre_eV": -1.41, "lower_mark_eV": -4.5, "upper_mark_eV": -0.4}}, "shares_within_0.3_eV_of_the_valence_band_top_percent": {"C 2p": 69, "O 2p": 11, "Br 4p": 8, "H 1s": 8, "S 3p": 2, "the rest": 3}, "shares_within_0.3_eV_of_the_conduction_band_bottom_percent": {"C 2p": 42, "Br 4p": 24, "O 2p": 20, "H 1s": 3, "S 3p": 1, "the rest": 11}, "shares_of_the_highest_filled_state_percent": {"C 2p": 72, "O 2p": 10, "H 1s": 8, "Br 4p": 5, "S 3p": 3, "the rest": 3}, "shares_of_the_lowest_empty_state_percent": {"C 2p": 39, "Br 4p": 25, "O 2p": 19, "H 1s": 4, "S 3p": 1, "the rest": 12}}, "ground_state": {"method": "r²SCAN+rVV10", "program": "our DFT code", "energy_above_hull_meV_per_atom": 228, "magnetic_order": "none"}, "run_times": {"this_property": ["Our DFT code, r²SCAN+rVV10 single point with density of states (58 atoms, 45 k-points, 420-point k-mesh for the density of states): 2.2 min on 16 vCPUs (AMD EPYC)."]}}